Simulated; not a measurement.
{"material": "Mo₀.₅W₀.₅S₂ on MoTe₂", "family": "stacked monolayers of transition-metal dichalcogenides", "design": {"first": "MoTe2", "second": "Mo0.5W0.5S2"}, "what": "The band offsets of one monolayer on another. The barrier for an electron is the second sheet's conduction edge less the first's, and for a hole the first's valence edge less the second's. Where a sheet's two faces are of different elements, the one named last faces the other sheet. A polar sheet's free structure may be given either way up. No sheet's stability was tested. Structures are Cartesian, in Å.", "method": "Each free sheet is relaxed in r²SCAN+rVV10 within its structure type, after a rough relaxation in PBEsol. Its band edges against the vacuum are HSE06's, with r²SCAN's shift by spin–orbit coupling. A slightly strained common cell, relaxed in r²SCAN+rVV10, adds the dipole that joining makes. It stands for a twisted or incommensurate stack, on which the spacing and binding depend. The sheets' mixing of states and screening of each other are left out, as are excitons, and an alloy is one ordered cell. All is in VASP, without spin polarisation.", "check_against_measurements": {"summary": "Five measured barriers for electrons, all between dichalcogenides of Mo, W or Pt, were missed by 0.07 eV on average, and the difference between two that share a sheet by 0.13 eV, against 0.29 for predicting no change. Three are differences of excitons' energies that neglect their binding, so are probably too small (Baranowski 2017, Catanzaro 2023, Zhao 2024), one is converted from a valence offset (Li 2021, with Goryca 2019's gaps), and the only one from tunnelling spectra was missed by 0.26 eV (Zhang 2025). No polar sheet, no sheet of Zr, Hf or Pd, and no gap or binding energy was checked.", "properties": {"barrier for electrons": {"bar": "missed, with only five measured junctions and four independent changes, where it asks for six of each (their error in a change was 0.13 eV, against 0.29 for predicting none)", "least_change_taken_as_resolved": "0.3 eV"}}, "failed": {"barrier for holes": "an error in a change of 1.12 eV, against a bar of 0.35 and 1.07 for predicting no change, mostly through three doubtful measurements among nine"}}, "caution": "Some of these results are doubtful; see the notes after them.", "first": {"name": "MoTe2", "formula": "MoTe2", "structure_type": "trigonal prisms, like MoS₂", "edges_against_the_facing_vacuum_eV": {"r2SCAN": {"valence": -5.036, "conduction": -3.867}, "HSE06": {"valence": -5.216, "conduction": -3.713}, "HSE06_with_spin_orbit_shift": {"valence": -5.084, "conduction": -3.716}}, "edges_in_this_cell's_zone": ["K", "K"], "gap_eV": 1.367, "least_direct_gap_eV": 1.367, "vacuum_rise_from_far_to_facing_side_eV": 0.0, "before_relaxing": {"symbols": ["Te", "Mo", "Te"], "cell": [[3.5894, 0.0, 0.0], [-1.7947, 3.108512, 0.0], [0.0, 0.0, 17.58497]], "positions": [[0.0, 2.072341, 7.0], [0.0, 0.0, 8.792485], [0.0, 2.072341, 10.58497]]}, "relaxed": {"symbols": ["Te", "Mo", "Te"], "cell": [[3.542262, 0.0, 0.0], [-1.771131, 3.067689, 0.0], [0.0, 0.0, 17.591053]], "positions": [[-0.0, 2.045126, 7.0], [-0.0, 0.0, 8.795526], [-0.0, 2.045126, 10.591053]]}}, "second": {"name": "Mo0.5W0.5S2", "formula": "MoWS4", "structure_type": "trigonal prisms, with the metals ordered in a 2×2 cell", "edges_against_the_facing_vacuum_eV": {"r2SCAN": {"valence": -6.015, "conduction": -4.175}, "HSE06": {"valence": -6.237, "conduction": -4.026}, "HSE06_with_spin_orbit_shift": {"valence": -6.098, "conduction": -4.047}}, "edges_in_this_cell's_zone": ["K", "K"], "gap_eV": 2.051, "least_direct_gap_eV": 2.051, "vacuum_rise_from_far_to_facing_side_eV": 0.0, "before_relaxing": {"symbols": ["S", "Mo", "S", "S", "Mo", "S", "S", "W", "S", "S", "W", "S"], "cell": [[6.3142, 0.0, 0.0], [-3.1571, 5.468258, 0.0], [0.0, 0.0, 17.153204]], "positions": [[-0.0, 1.822753, 7.0], [0.0, 0.0, 8.576602], [-0.0, 1.822753, 10.153204], [-1.57855, 4.556881, 7.0], [-1.57855, 2.734129, 8.576602], [-1.57855, 4.556881, 10.153204], [3.1571, 1.822753, 7.0], [3.1571, 0.0, 8.576602], [3.1571, 1.822753, 10.153204], [1.57855, 4.556881, 7.0], [1.57855, 2.734129, 8.576602], [1.57855, 4.556881, 10.153204]]}, "relaxed": {"symbols": ["S", "Mo", "S", "S", "Mo", "S", "S", "W", "S", "S", "W", "S"], "cell": [[6.349885, 0.000298, 0.0], [-3.174685, 5.498715, 0.0], [0.0, 0.0, 17.119215]], "positions": [[0.002468, 1.83433, 7.0], [0.004849, 0.0028, 8.559608], [0.002468, 1.83433, 10.119215], [-1.584874, 4.583688, 7.0], [-1.582493, 2.752157, 8.559608], [-1.584874, 4.583688, 10.119215], [3.172849, 1.831845, 7.001734], [-0.004997, 5.49583, 8.559608], [3.172849, 1.831845, 10.117481], [1.585507, 4.581203, 7.001734], [1.582345, 2.746472, 8.559608], [1.585507, 4.581203, 10.117481]]}}, "alignment": "type II, with electrons in Mo₀.₅W₀.₅S₂ and holes in MoTe₂, 1.13 eV apart", "barriers_from_first_into_second_eV": {"electron": -0.24, "hole": 0.924}, "stack": {"principal_strains": [[-0.0028, -0.0029], [0.0029, 0.0028]], "spacing_A": 3.646, "rigid_binding_meV_per_A2": 17.48, "rise_of_second_sheet_by_the_dipole_eV": 0.091, "before_relaxing": {"symbols": ["Te", "Mo", "Te", "Te", "Mo", "Te", "Te", "Mo", "Te", "Te", "Mo", "Te", "Te", "Mo", "Te", "Te", "Mo", "Te", "Te", "Mo", "Te", "Te", "Mo", "Te", "Te", "Mo", "Te", "Te", "Mo", "Te", "Te", "Mo", "Te", "Te", "Mo", "Te", "Te", "Mo", "Te", "S", "Mo", "S", "S", "Mo", "S", "S", "W", "S", "S", "W", "S", "S", "Mo", "S", "S", "Mo", "S", "S", "W", "S", "S", "W", "S", "S", "Mo", "S", "S", "Mo", "S", "S", "W", "S", "S", "W", "S", "S", "Mo", "S", "S", "Mo", "S", "S", "W", "S", "S", "W", "S"], "cell": [[12.73584, 0.0, 0.0], [-6.367406, 11.029264, 0.0], [0.0, 0.0, 24.202268]], "positions": [[-1.469111, 8.766851, 7.0], [-2.938566, 10.180859, 8.795526], [-1.469111, 8.766851, 10.591053], [1.959729, 7.918446, 7.0], [0.490275, 9.332454, 8.795526], [1.959729, 7.918446, 10.591053], [5.388569, 7.070041, 7.0], [3.919115, 8.484049, 8.795526], [5.388569, 7.070041, 10.591053], [8.81741, 6.221636, 7.0], [7.347956, 7.635644, 8.795526], [8.81741, 6.221636, 10.591053], [-0.48959, 5.373231, 7.0], [-1.959044, 6.787239, 8.795526], [-0.48959, 5.373231, 10.591053], [2.939251, 4.524826, 7.0], [1.469797, 5.938834, 8.795526], [2.939251, 4.524826, 10.591053], [6.368091, 3.676421, 7.0], [4.898637, 5.090429, 8.795526], [6.368091, 3.676421, 10.591053], [9.796932, 2.828016, 7.0], [8.327477, 4.242025, 8.795526], [9.796932, 2.828016, 10.591053], [0.489932, 1.979611, 7.0], [-0.979522, 3.39362, 8.795526], [0.489932, 1.979611, 10.591053], [3.918773, 1.131207, 7.0], [2.449319, 2.545215, 8.795526], [3.918773, 1.131207, 10.591053], [7.347613, 0.282802, 7.0], [5.878159, 1.69681, 8.795526], [7.347613, 0.282802, 10.591053], [4.409047, 10.463661, 7.0], [9.306999, 0.848405, 8.795526], [4.409047, 10.463661, 10.591053], [-4.897952, 9.615256, 7.0], [0.0, 0.0, 8.795526], [-4.897952, 9.615256, 10.591053], [3.491742, 3.845042, 17.202268], [3.489354, 5.681824, 15.64266], [3.491742, 3.845042, 14.083053], [5.083593, 1.087726, 17.202268], [5.081205, 2.924509, 15.64266], [5.083593, 1.087726, 14.083053], [0.312357, 3.847683, 17.200534], [3.499229, 0.173042, 15.64266], [0.312357, 3.847683, 14.084787], [1.904208, 1.090367, 17.200534], [1.907378, 2.930359, 15.64266], [1.904208, 1.090367, 14.084787], [0.308039, 9.359674, 17.202268], [0.305651, 11.196456, 15.64266], [0.308039, 9.359674, 14.083053], [1.89989, 6.602358, 17.202268], [1.897502, 8.439141, 15.64266], [1.89989, 6.602358, 14.083053], [-2.871346, 9.362315, 17.200534], [0.315526, 5.687674, 15.64266], [-2.871346, 9.362315, 14.084787], [-1.279495, 6.604999, 17.200534], [-1.276325, 8.444991, 15.64266], [-1.279495, 6.604999, 14.084787], [9.859662, 3.845042, 17.202268], [9.857274, 5.681824, 15.64266], [9.859662, 3.845042, 14.083053], [11.451513, 1.087726, 17.202268], [11.449125, 2.924509, 15.64266], [11.451513, 1.087726, 14.083053], [6.680277, 3.847683, 17.200534], [9.867149, 0.173042, 15.64266], [6.680277, 3.847683, 14.084787], [8.272128, 1.090367, 17.200534], [8.275298, 2.930359, 15.64266], [8.272128, 1.090367, 14.084787], [6.675959, 9.359674, 17.202268], [6.673571, 11.196456, 15.64266], [6.675959, 9.359674, 14.083053], [8.26781, 6.602358, 17.202268], [8.265422, 8.439141, 15.64266], [8.26781, 6.602358, 14.083053], [3.496574, 9.362315, 17.200534], [6.683446, 5.687674, 15.64266], [3.496574, 9.362315, 14.084787], [5.088425, 6.604999, 17.200534], [5.091595, 8.444991, 15.64266], [5.088425, 6.604999, 14.084787]]}, "relaxed": {"symbols": ["Te", "Mo", "Te", "Te", "Mo", "Te", "Te", "Mo", "Te", "Te", "Mo", "Te", "Te", "Mo", "Te", "Te", "Mo", "Te", "Te", "Mo", "Te", "Te", "Mo", "Te", "Te", "Mo", "Te", "Te", "Mo", "Te", "Te", "Mo", "Te", "Te", "Mo", "Te", "Te", "Mo", "Te", "S", "Mo", "S", "S", "Mo", "S", "S", "W", "S", "S", "W", "S", "S", "Mo", "S", "S", "Mo", "S", "S", "W", "S", "S", "W", "S", "S", "Mo", "S", "S", "Mo", "S", "S", "W", "S", "S", "W", "S", "S", "Mo", "S", "S", "Mo", "S", "S", "W", "S", "S", "W", "S"], "cell": [[12.73584, 0.0, 0.0], [-6.367406, 11.029264, 0.0], [0.0, 0.0, 24.357864]], "positions": [[-1.469231, 8.766737, 7.000306], [-2.938285, 10.18045, 8.798782], [-1.46756, 8.766052, 10.601153], [1.95972, 7.918267, 7.000309], [0.489928, 9.332237, 8.798261], [1.958948, 7.920694, 10.600287], [5.388559, 7.069884, 7.0], [3.918915, 8.484731, 8.798585], [5.390023, 7.072606, 10.594978], [8.817401, 6.221476, 7.000321], [7.348908, 7.635703, 8.798373], [8.820636, 6.219843, 10.595519], [-0.489733, 5.373039, 7.00032], [-1.958089, 6.786955, 8.798372], [-0.489042, 5.373501, 10.600106], [2.93911, 4.524797, 7.000394], [1.469464, 5.939623, 8.798529], [2.936708, 4.527974, 10.597048], [6.367965, 3.676336, 7.000356], [4.898128, 5.090963, 8.798149], [6.365942, 3.674891, 10.593172], [9.796779, 2.827881, 7.000122], [8.327697, 4.241087, 8.798259], [9.796314, 2.824683, 10.598235], [0.489707, 1.979512, 7.000402], [-0.97961, 3.393332, 8.799438], [0.489208, 1.979899, 10.600198], [3.918619, 1.131177, 7.000124], [2.44861, 2.545343, 8.799226], [3.916794, 1.130749, 10.599289], [7.347483, 0.282615, 7.000393], [5.87701, 1.695868, 8.798309], [7.345108, 0.280294, 10.59949], [4.409033, 10.463437, 7.00037], [9.306286, 0.847706, 8.798964], [4.409308, 10.463685, 10.6], [-4.897986, 9.615196, 7.000317], [7.5e-05, 1.7e-05, 8.799646], [-4.894933, 9.615497, 10.598871], [3.491757, 3.844949, 17.35741], [3.488421, 5.680431, 15.80179], [3.493841, 3.842759, 14.245386], [5.083025, 1.087535, 17.357208], [5.081803, 2.923849, 15.801902], [5.087008, 1.087467, 14.242016], [0.312777, 3.847283, 17.355022], [3.500315, 0.173478, 15.799253], [0.312756, 3.848404, 14.242566], [1.904522, 1.090884, 17.354876], [1.907712, 2.930329, 15.799725], [1.905951, 1.090479, 14.244101], [0.308124, 9.359737, 17.35635], [6.673822, 0.167032, 15.799859], [0.308448, 9.359266, 14.238293], [1.899089, 6.602047, 17.357022], [1.89703, 8.438141, 15.799144], [1.899036, 6.599943, 14.240766], [-2.870913, 9.362202, 17.354987], [0.315462, 5.687422, 15.799331], [-2.871542, 9.363766, 14.242301], [-1.279211, 6.605553, 17.354842], [-1.27613, 8.446098, 15.799279], [-1.280543, 6.607674, 14.243612], [9.859882, 3.845159, 17.357239], [-2.879423, 5.682772, 15.801129], [9.859293, 3.848388, 14.244418], [11.450908, 1.087574, 17.356902], [-1.2869, 2.924524, 15.799209], [11.450921, 1.088069, 14.239948], [6.680856, 3.847347, 17.356334], [9.86827, 0.172823, 15.79926], [6.682317, 3.849132, 14.251459], [8.272732, 1.090825, 17.355137], [8.276689, 2.931194, 15.801817], [8.274511, 1.092073, 14.245539], [6.675944, 9.359925, 17.357085], [0.304551, 0.167204, 15.799256], [6.673466, 9.358554, 14.242961], [8.26711, 6.602376, 17.357864], [-4.471455, 8.439947, 15.800705], [8.265072, 6.604595, 14.246606], [3.497088, 9.361969, 17.355079], [6.6838, 5.687904, 15.803231], [3.495472, 9.360504, 14.242873], [5.088662, 6.605459, 17.355975], [5.091184, 8.444921, 15.800895], [5.087087, 6.603015, 14.251196]]}}, "notes_on_the_results": {"warnings": ["One barrier is too near zero for this method to settle the type of alignment."]}, "run_times": ["r²SCAN+rVV10 relaxation of a free sheet in VASP, on 9×9 k-points (3 atoms): 271 s on 16 vCPUs (Intel Xeon).", "r²SCAN and HSE06 bands of a free sheet in VASP, on 18×18 k-points (3 atoms): 262 s on 16 vCPUs (Intel Xeon).", "r²SCAN bands of a free sheet with spin–orbit coupling in VASP, on 36×36 k-points (3 atoms): 440 s on 16 vCPUs (Intel Xeon).", "r²SCAN+rVV10 relaxation of a free sheet in VASP, on 5×5 k-points (12 atoms): 887 s on 16 vCPUs (AMD EPYC).", "r²SCAN and HSE06 bands of a free sheet in VASP, on 6×6 k-points (12 atoms): 373 s on 60 vCPUs (Intel Xeon).", "r²SCAN bands of a free sheet with spin–orbit coupling in VASP, on 6×6 k-points (12 atoms): 262 s on 60 vCPUs (Intel Xeon).", "r²SCAN+rVV10 search for the stack's spacing in VASP, on 2×2 k-points (87 atoms): 3,661 s on 60 vCPUs (AMD EPYC).", "r²SCAN+rVV10 relaxation of the stack in VASP, on 2×2 k-points (87 atoms): 2,447 s on 60 vCPUs (AMD EPYC).", "r²SCAN+rVV10 energy and dipole of the stack in VASP, on 2×2 k-points (87 atoms): 1,327 s on 60 vCPUs (AMD EPYC).", "r²SCAN+rVV10 energy and dipole of the stack's lower sheet in VASP, on 2×2 k-points (39 atoms): 4,609 s on 60 vCPUs (Intel Xeon).", "r²SCAN+rVV10 energy and dipole of the stack's upper sheet in VASP, on 2×2 k-points (48 atoms): 414 s on 60 vCPUs (Intel Xeon)."]}